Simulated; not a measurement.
{"formula": "As2S3", "space_group": "P2_1/c", "property": "sound speeds, the Debye temperature, and rough estimates of the thermal conductivity", "method": {"name": "Christoffel's equation for sound, starting from the crystal as relaxed in revPBE+D3", "program": "dft", "run_in": "revPBE+D3", "by_quantity": ["Debye temperature, longitudinal speed of sound, transverse speed of sound: revPBE+D3, from the elastic constants"], "in_general": "The elastic constants, from strained cells in the ground state's own method, give the speeds and the Debye temperature. Cahill's model gives the conductivity of a glass, and Slack's formula a rough one for the crystal, with no scattering calculated and the anharmonicity guessed from Poisson's ratio. In our test on 51 measured crystals, with r²SCAN's elastic constants, Slack's was typically off by a factor of 2.6, either way. The ground state's own program gives the stresses. Our own scripts fit the elastic constants to them, and apply the published formulas."}, "values": {"longitudinal_sound_speed_of_a_polycrystal_in_km/s": 3.92, "shear_sound_speed_of_a_polycrystal_in_km/s": 2.46, "Debye_mean_of_the_sound_speeds_in_km/s": 2.61, "highest_sound_speed_in_any_direction_in_km/s": 5.57, "lowest_sound_speed_in_any_direction_in_km/s": 1.75, "acoustic_impedance_of_a_polycrystal_in_MRayl": 15.6, "Debye_temperature_from_the_elastic_constants_in_K": 283, "least_lattice_thermal_conductivity_at_300_K_by_Cahill's_model_in_W/(m_K)": 0.62, "lattice_thermal_conductivity_at_300_K_by_Slack's_formula_in_W/(m_K)": 3.3}, "structure": {"cell": {"a": 3.905, "b": 9.124, "c": 12.164, "beta": 108.3}, "sites": [["As", "4e", 0.127, 0.311, 0.2388], ["As", "4e", 0.3951, 0.1746, 0.0109], ["S", "4e", 0.0802, 0.7, 0.1206], ["S", "4e", 0.1639, 0.0889, 0.1537], ["S", "4e", 0.3924, 0.6117, 0.8988]], "relaxed_in": "revPBE+D3", "starting_structure": "a measured one from the Crystallography Open Database"}, "notes_on_the_results": {"notes": ["Sound, from the elastic constants by the DFT code's revPBE+D3: in a polycrystal 3.92 km/s lengthwise and 2.46 in shear, from a bulk modulus of 28.8 GPa, a shear modulus of 24.1 GPa and a density of 3.97 g/cm³. Its acoustic impedance is 15.6 MRayl.", "The three waves' speeds in km/s are 3.29, 3.20 and 1.82 along a; 3.67, 2.33 and 1.75 along b; 5.52, 3.07 and 2.13 along c. Over all directions they range from 1.75 to 5.57.", "Debye temperature: 283 K, from a mean speed of 2.61 km/s, which is over the single crystal's directions and weights the slowest waves most.", "Cahill's model gives 0.62 W/(m K) at 300 K for the conductivity that its lattice would have as a glass, which is roughly the least that it could have.", "Slack's formula gives 3.3 W/(m K) at 300 K, for 20 atoms in the primitive cell and a Grüneisen parameter of 1.19, which is only guessed from Poisson's ratio, 0.17. No scattering of phonons was calculated."]}, "run_times": {"this_calculation": ["revPBE+D3 relaxation in a fixed cell for the elastic constants, 9 runs (20 atoms, 48 k-points): from 16 s (5 steps) to 67 s (7 steps) on 16 vCPUs, summing to 6.1 min."]}}